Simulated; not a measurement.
{"material": "amorphous SiO₂/largely crystalline HfO₂ with an oxide layer of 75% Ba and 25% Cs", "family": "dipole layers between amorphous silica and largely crystalline hafnia", "design": {"dopant": "Ba", "codopant": "Cs", "share": 25}, "added_cations_1e14_per_cm2": {"Ba": 5.44, "Cs": 1.81}, "method": "Learned potentials made this structure. NEP89 quenched the two films, and PET-MAD relaxed them, and then, with every mass set to 25 u, melted the middle of the stack at 5000 K, held it at 3200 K for 4.5 ps, cooled it to 1400 K in 9 ps and then to 100 K, and relaxed it. r²SCAN at 500 eV (PAW, Γ point, dipole correction) then relaxed it for up to 12 steps, towards 0.12 eV/Å. Atoms tagged 0 stayed where the potentials put them, and those tagged 2 moved as one body. The undoped stacks' and crystalline oxides' values were calculated beforehand in the DFT code, with the same PAW files. A threshold shift is the vacuum step of a blank, which is the same stack with a layer of HfO₂, less this stack's.", "check_against_measurements": "This method missed its check: for six elements, differences between mean shifts were 0.32 V off, where 0.25 was allowed and predicting no change gives 0.44. That supports a large change's direction, and not its size. The other quantities are unchecked. No measured shift was compared for Ba. No measured shift was compared for Cs.", "limits": "There is no silicon channel, gate metal or fixed charge, and the layer was put at the interface by hand. The potentials have no explicit long-range electrostatics. PET-MAD's energies favour large dipoles more than r²SCAN's do, so it probably exaggerates differences between layers. The slab's free faces can set its gap. The melt's height is fixed by an assumed volume for each oxide, which the added thickness mostly repeats.", "note": "This is one small glass. Its step scatters from glass to glass by 0.6 to 1.2 V, depending on the layer, so only the mean of many is a prediction. A state's shares are as the DFT code divides it among the atoms, and another division would give other shares.", "zero_of_the_shifts": "The blank only adds HfO₂ to HfO₂, which should shift nothing, yet its vacuum step lies 0.26 ± 0.05 V from that of the stack with no layer, for an unknown cause. So the zero of these shifts is unsure by about that much, and those from the blank were mostly more negative than the measured ones.", "threshold_shift_of_all_cells_V": {"mean": -1.542, "standard_error": 0.089, "cells": 127, "mean_from_the_stack_with_no_layer": -1.273}, "r2SCAN": {"vacuum_step_hafnia_less_silica_eV": -1.589, "slab_gap_eV": 2.677, "highest_filled_state_shares": {"O": 0.84, "Si": 0.0, "Hf": 0.0, "Cs": 0.0, "Ba": 0.15}, "lowest_empty_state_shares": {"O": 0.39, "Si": 0.0, "Hf": 0.61, "Cs": 0.0, "Ba": 0.0}, "threshold_shift_V": 0.613, "largest_force_left_eV_per_angstrom": 0.067, "dopants": {"Ba": {"effective_coordination_number": 5.51, "oxygen_bond_angstrom": 2.657, "share_of_its_oxygens_on_Si": 0.67, "share_of_its_oxygens_on_Hf": 0.33}, "Cs": {"effective_coordination_number": 7.57, "oxygen_bond_angstrom": 3.233, "share_of_its_oxygens_on_Si": 0.33, "share_of_its_oxygens_on_Hf": 0.67}}, "Si_O_Si_bridges": 44, "oxygens_on_one_Si": 8, "O_O_bonds": 0}, "structure_from_the_learned_potentials": {"cell_angstrom": [10.5, 10.5, 30.0], "elements": "O O O O O O Si O Si Si Si O O O O O Si Si Si O O O O O O Si Si Si O O O Si O O O O Si O O O O Si O O O O Si Si O O Si Si O O Si O O O O O Si Si Si Si O O O Si O O O Si O O Hf O O Hf O Hf O O O Hf O Hf O O O O Hf O Hf Hf Hf Hf O O O O O O Hf O O O Hf O Hf O O O O Hf O O Hf Hf O O O Hf O O Hf O Hf O O O Hf Hf O O O Hf Hf O O O O Hf O O Cs O O Ba O Cs O Ba Ba Ba O Ba O Ba O", "tags": "101110011011010001010010011000100001011110010000100011110011111001010101211122122221221112212111211211222111121122221212211221122111221221112221111111111111111", "positions_angstrom": [[7.466, 8.178, 11.0], [5.072, 6.774, 6.53], [7.558, 2.561, 9.805], [9.24, 5.972, 12.247], [3.24, 9.178, 11.166], [7.881, 7.636, 6.193], [1.552, 8.604, 6.536], [5.689, 9.884, 11.229], [4.325, 5.499, 9.839], [4.148, 9.952, 6.368], [7.286, 9.795, 11.261], [5.27, 6.783, 10.189], [2.979, 3.093, 6.438], [3.278, 2.858, 12.521], [3.766, 5.393, 8.26], [9.77, 1.144, 8.625], [4.413, 2.364, 6.669], [8.04, 0.072, 14.316], [8.202, 1.289, 9.029], [5.29, 4.203, 10.084], [1.189, 4.68, 8.019], [5.832, 3.13, 6.361], [1.234, 10.421, 12.554], [2.469, 7.542, 7.4], [9.342, 5.638, 5.472], [1.705, 6.422, 11.376], [4.133, 1.729, 11.831], [9.357, 4.074, 5.919], [6.7, 7.83, 8.385], [0.802, 9.751, 7.399], [1.029, 6.617, 9.921], [0.252, 5.694, 8.88], [4.373, 0.968, 5.821], [9.897, 6.681, 7.88], [2.63, 5.498, 5.937], [7.78, 6.0, 9.867], [3.447, 0.871, 8.822], [10.082, 6.343, 14.837], [0.844, 9.814, 9.985], [9.938, 3.896, 13.819], [1.216, 5.52, 12.668], [7.42, 2.819, 6.641], [1.883, 1.278, 8.639], [4.77, 8.391, 13.33], [0.444, 3.66, 5.831], [4.423, 2.023, 8.258], [1.805, 4.212, 6.563], [0.62, 0.262, 8.639], [7.994, 10.233, 12.627], [3.784, 10.035, 7.961], [9.432, 7.019, 6.34], [6.34, 7.835, 6.807], [6.838, 1.047, 14.762], [9.887, 4.727, 9.935], [6.782, 7.243, 9.858], [3.143, 5.743, 10.961], [8.34, 2.939, 5.233], [7.462, 1.465, 7.574], [4.157, 0.464, 12.916], [3.678, 1.092, 10.409], [6.478, 3.299, 10.769], [8.672, 5.174, 10.924], [4.451, 9.488, 12.217], [3.541, 6.37, 6.986], [8.438, 3.956, 7.317], [7.866, 10.496, 9.921], [2.795, 9.296, 5.663], [10.241, 5.401, 13.493], [5.598, 9.187, 6.243], [1.358, 7.898, 12.002], [0.24, 7.899, 5.796], [1.636, 9.445, 11.383], [7.784, 3.102, 22.749], [8.642, 6.465, 18.386], [3.104, 3.493, 20.481], [5.334, 10.279, 19.02], [7.783, 10.104, 22.75], [3.945, 1.349, 23.246], [4.025, 7.545, 18.498], [1.28, 6.598, 24.341], [7.827, 1.351, 24.706], [10.312, 6.6, 22.947], [10.311, 3.1, 22.949], [10.305, 3.435, 19.896], [2.574, 4.848, 24.717], [1.28, 3.098, 24.342], [1.344, 4.554, 20.685], [7.829, 9.098, 15.007], [0.31, 1.505, 20.573], [7.827, 4.85, 24.704], [6.534, 3.097, 24.336], [6.648, 7.975, 20.164], [9.197, 4.849, 23.234], [6.72, 3.0, 20.631], [4.769, 6.534, 20.016], [5.83, 9.711, 20.79], [0.134, 1.348, 24.762], [3.381, 1.302, 21.046], [9.434, 7.841, 21.056], [5.387, 1.347, 24.767], [3.588, 4.978, 18.924], [1.468, 8.606, 20.945], [1.28, 10.097, 24.342], [0.133, 4.85, 24.763], [2.533, 6.602, 22.76], [8.357, 2.889, 19.568], [2.236, 4.363, 17.562], [9.35, 4.993, 21.034], [2.282, 8.247, 17.821], [10.31, 10.098, 22.951], [2.408, 10.196, 18.878], [4.997, 2.76, 19.617], [5.058, 10.098, 22.954], [6.534, 6.597, 24.335], [2.574, 1.352, 24.718], [5.387, 8.347, 24.767], [0.777, 6.801, 20.97], [9.197, 1.349, 23.234], [5.553, 5.394, 14.743], [2.532, 3.103, 22.759], [7.784, 6.602, 22.749], [8.064, 6.51, 20.273], [4.371, 1.374, 16.793], [2.575, 8.351, 24.716], [3.946, 8.348, 23.244], [4.309, 8.343, 21.167], [10.319, 6.489, 17.289], [5.387, 4.848, 24.767], [7.826, 8.35, 24.704], [2.324, 2.623, 18.805], [3.966, 1.197, 18.614], [1.739, 0.065, 20.761], [0.133, 8.347, 24.764], [5.058, 3.098, 22.954], [1.862, 6.245, 16.844], [6.534, 10.097, 24.336], [9.198, 8.348, 23.234], [0.862, 6.807, 19.036], [6.588, 1.099, 21.062], [0.173, 4.241, 18.028], [5.058, 6.597, 22.952], [3.945, 4.848, 23.246], [2.532, 10.104, 22.76], [6.45, 5.243, 20.25], [8.376, 3.233, 16.15], [5.715, 2.247, 11.72], [4.022, 5.067, 21.273], [5.245, 9.699, 15.812], [9.509, 0.645, 14.687], [8.725, 10.087, 18.357], [7.538, 4.213, 11.623], [0.377, 8.96, 14.564], [7.075, 6.944, 13.728], [4.98, 2.955, 14.718], [2.814, 8.756, 16.061], [3.321, 6.309, 14.606], [0.202, 8.386, 17.119], [1.182, 2.15, 13.856], [2.687, 3.767, 15.806]]}, "structure_after_r2SCAN": {"cell_angstrom": [10.5, 10.5, 30.0], "elements": "O O O O O O Si O Si Si Si O O O O O Si Si Si O O O O O O Si Si Si O O O Si O O O O Si O O O O Si O O O O Si Si O O Si Si O O Si O O O O O Si Si Si Si O O O Si O O O Si O O Hf O O Hf O Hf O O O Hf O Hf O O O O Hf O Hf Hf Hf Hf O O O O O O Hf O O O Hf O Hf O O O O Hf O O Hf Hf O O O Hf O O Hf O Hf O O O Hf Hf O O O Hf Hf O O O O Hf O O Cs O O Ba O Cs O Ba Ba Ba O Ba O Ba O", "tags": "101110011011010001010010011000100001011110010000100011110011111001010101211122122221221112212111211211222111121122221212211221122111221221112221111111111111111", "positions_angstrom": [[7.509, 8.128, 10.959], [5.072, 6.774, 6.53], [7.558, 2.55, 9.804], [9.219, 5.986, 12.105], [3.252, 9.117, 11.014], [7.881, 7.636, 6.193], [1.552, 8.604, 6.536], [5.694, 9.822, 11.04], [4.327, 5.479, 9.831], [4.148, 9.952, 6.368], [7.287, 9.748, 11.172], [5.275, 6.755, 10.185], [2.979, 3.093, 6.438], [3.288, 2.794, 12.482], [3.766, 5.393, 8.26], [9.77, 1.144, 8.625], [4.413, 2.364, 6.669], [7.983, 0.036, 14.225], [8.202, 1.289, 9.029], [5.269, 4.169, 10.069], [1.189, 4.68, 8.019], [5.832, 3.13, 6.361], [1.316, 10.411, 12.465], [2.469, 7.542, 7.4], [9.342, 5.638, 5.472], [1.706, 6.406, 11.325], [4.142, 1.665, 11.805], [9.357, 4.074, 5.919], [6.7, 7.83, 8.385], [0.802, 9.751, 7.399], [1.045, 6.627, 9.88], [0.252, 5.694, 8.88], [4.373, 0.968, 5.821], [9.897, 6.681, 7.88], [2.63, 5.498, 5.937], [7.745, 5.935, 9.768], [3.447, 0.871, 8.822], [9.879, 6.21, 14.649], [0.822, 9.782, 9.95], [9.872, 3.789, 13.542], [1.171, 5.492, 12.578], [7.42, 2.819, 6.641], [1.883, 1.278, 8.639], [4.827, 8.283, 13.111], [0.444, 3.66, 5.831], [4.423, 2.023, 8.258], [1.805, 4.212, 6.563], [0.62, 0.262, 8.639], [7.945, 10.246, 12.535], [3.784, 10.035, 7.961], [9.432, 7.019, 6.34], [6.34, 7.835, 6.807], [6.766, 0.961, 14.712], [9.886, 4.696, 9.89], [6.784, 7.205, 9.834], [3.148, 5.718, 10.956], [8.34, 2.939, 5.233], [7.462, 1.465, 7.574], [4.217, 0.356, 12.821], [3.678, 1.052, 10.392], [6.457, 3.273, 10.755], [8.638, 5.133, 10.835], [4.48, 9.416, 12.048], [3.541, 6.37, 6.986], [8.438, 3.956, 7.317], [7.888, 10.456, 9.853], [2.795, 9.296, 5.663], [10.173, 5.303, 13.308], [5.598, 9.187, 6.243], [1.392, 7.88, 11.952], [0.24, 7.899, 5.796], [1.671, 9.416, 11.304], [7.661, 2.957, 22.148], [8.447, 6.3, 17.824], [2.962, 3.348, 19.93], [5.119, 10.153, 18.399], [7.661, 9.958, 22.148], [3.822, 1.203, 22.645], [3.911, 7.432, 17.913], [1.157, 6.452, 23.74], [7.705, 1.205, 24.105], [10.189, 6.454, 22.346], [10.188, 2.954, 22.348], [10.164, 3.297, 19.349], [2.452, 4.703, 24.116], [1.158, 2.952, 23.741], [1.206, 4.402, 20.153], [7.812, 9.036, 14.859], [0.113, 1.35, 20.062], [7.704, 4.705, 24.103], [6.412, 2.952, 23.735], [6.513, 7.854, 19.552], [9.075, 4.703, 22.632], [6.556, 2.855, 20.045], [4.639, 6.376, 19.403], [5.644, 9.564, 20.15], [0.011, 1.203, 24.161], [3.214, 1.157, 20.463], [9.306, 7.695, 20.473], [5.265, 1.202, 24.166], [3.491, 4.867, 18.366], [1.326, 8.455, 20.34], [1.158, 9.952, 23.741], [0.01, 4.704, 24.162], [2.411, 6.456, 22.159], [8.209, 2.745, 19.017], [2.06, 4.353, 17.092], [9.222, 4.865, 20.453], [2.103, 8.138, 17.36], [10.187, 9.952, 22.349], [2.201, 10.1, 18.343], [4.832, 2.623, 19.011], [4.936, 9.953, 22.353], [6.411, 6.452, 23.734], [2.452, 1.206, 24.117], [5.264, 8.202, 24.166], [0.664, 6.633, 20.415], [9.075, 1.203, 22.633], [5.572, 5.364, 14.61], [2.41, 2.957, 22.158], [7.662, 6.456, 22.148], [7.917, 6.385, 19.704], [4.0, 1.173, 16.227], [2.452, 8.205, 24.114], [3.824, 8.202, 22.643], [4.163, 8.191, 20.57], [10.143, 6.38, 16.794], [5.264, 4.702, 24.166], [7.704, 8.204, 24.102], [2.108, 2.534, 18.28], [3.719, 1.072, 18.059], [1.55, -0.082, 20.221], [0.01, 8.201, 24.163], [4.936, 2.952, 22.353], [1.693, 6.185, 16.29], [6.412, 9.951, 23.735], [9.075, 8.202, 22.632], [0.818, 6.558, 18.512], [6.404, 0.952, 20.462], [-0.012, 4.137, 17.509], [4.936, 6.452, 22.351], [3.822, 4.702, 22.644], [2.41, 9.959, 22.158], [6.327, 5.086, 19.679], [8.175, 3.314, 15.85], [5.721, 2.199, 11.693], [3.894, 4.929, 20.688], [5.137, 9.509, 15.567], [9.444, 0.624, 14.589], [8.602, 10.131, 17.83], [7.51, 4.209, 11.59], [0.234, 8.906, 14.283], [7.099, 6.876, 13.623], [4.981, 2.919, 14.566], [2.617, 8.695, 15.621], [3.354, 6.258, 14.277], [0.035, 8.289, 16.788], [1.178, 2.074, 13.832], [2.626, 3.736, 15.401]]}, "run_times": ["melt and quench of 2 cells with the learned potential PET-MAD, 64 runs (159 atoms): 1,975 to 6,452 s each on 4 vCPUs (AMD EPYC, Intel Xeon).", "r²SCAN relaxation, 127 runs (159 atoms): 155 to 1,009 s each on 16 vCPUs (AMD EPYC, Intel Xeon).", "HSE06 single point, 4 runs (159 atoms): 439 to 896 s each on 16 vCPUs (AMD EPYC, Intel Xeon).", "r²SCAN relaxation (159 atoms): 468 s on 16 vCPUs (AMD EPYC)."]}